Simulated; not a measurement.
{"formula": "Nb2O5", "space_group": "P2_12_12_1", "property": "piezoelectric response", "method": {"name": "r²SCAN, from the Berry phases and stresses of strained cells, the Born charges and the vibrations at Γ, at 0 K", "program": "dft", "known_error": "In our tests of r²SCAN on three crystals like wurtzite, d₃₃ was 2 to 20% from the measured one, and a soft crystal's coefficients, or those whose electrons' and atoms' parts largely cancel, can be much further off."}, "notes": ["The coefficients are the independent ones of one domain, in Voigt's notation, with x along a and y in the plane of a and b. e is for a held strain, and d for a free crystal. Both change sign in the inverted crystal.", "The remaining notes are on the crystal's structure and ground state.", "In a wide-gap oxide of Ti, V, Nb, Ta, Mo or W, the gap in r²SCAN is typically 0 to 15% below the measured edge of absorption, by our tests."], "caution": "The crystal's structure or ground state is in some doubt; see the notes after the results.", "structure": {"cell": {"a": 5.068, "b": 7.406, "c": 10.91}, "sites": [["Nb", "4a", 0.0796, 0.052, 0.2429], ["Nb", "4a", 0.1646, 0.5891, 0.9549], ["O", "4a", 0.0141, -0.0144, 0.4144], ["O", "4a", 0.0583, 0.3087, 0.5464], ["O", "4a", 0.1034, 0.0108, 0.6849], ["O", "4a", 0.1373, 0.6142, 0.3907], ["O", "4a", 0.1161, 0.3027, 0.2927]], "relaxed_in": "r²SCAN", "starting_structure": "a calculated one from the Materials Project"}, "values": {"largest_longitudinal_e_C_per_m2": 0.94, "largest_longitudinal_d_pC_per_N": 12.3, "largest_shear_d_pC_per_N": 29.5, "size_of_hydrostatic_d_pC_per_N": 0.0, "largest_longitudinal_g_mV_m_per_N": 51.2, "largest_thickness_coupling_k2_percent": 3.3, "largest_shear_thickness_coupling_k2_percent": 8.2, "largest_clamped_film_e31f_C_per_m2": 0.95, "largest_harvesting_figure_GPa": 4.0, "e_C_per_m2": {"e14": 0.79, "e25": 0.94, "e36": 0.71}, "d_pC_per_N": {"d14": 15.8, "d25": 18.5, "d36": 29.5}, "elastic_constants_GPa": {"C11": 89.3, "C12": 21.5, "C13": 18.2, "C22": 130, "C23": 49.5, "C33": 128, "C44": 49.8, "C55": 51.0, "C66": 24.2}}, "ground_state": {"method": "r²SCAN", "program": "dft", "energy_above_hull_meV_per_atom": 66, "magnetic_order": "none"}, "notes_on_the_results": {"notes": ["The longitudinal e is largest in size along (x, y, z) = (0.58, 0.58, 0.58), at +0.94 C/m². Of that, −0.37 comes from the electrons with the atoms held, and +1.31 from the atoms' shifts.", "A plate's most nearly longitudinal thickness vibration has a coupling k² of up to 3.3%, with the plate's normal along (x, y, z) = (0.66, 0.57, 0.49). Along it, the static permittivity with the cell held is 25.9, and the stiffness against stretching is 107 GPa. A shear thickness vibration's k² is up to 8.2%, with the normal along (x, y, z) = (0.00, 0.76, 0.65). Its motion is along (x, y, z) = (1.00, 0.00, 0.00), with an e of 0.82 C/m² in size and a stiffness at zero field of 35.6 GPa. The static permittivity along that normal is 23.9.", "In a film that its substrate holds in the plane, the transverse coefficient e₃₁,f, which is the charge on its faces for a stretch in the plane, is up to 0.95 C/m² in size, with the film's normal along b. With that normal, e₃₁,f is −0.95 C/m² for a stretch along (x, y, z) = (0.71, 0.00, −0.71), against +0.95 for one across that. Of the −0.95, +0.09 comes from the electrons with the atoms held, and −1.04 from the atoms' shifts, to which the vibration at 472 cm⁻¹ (86% O and 14% Nb, by kinetic energy) gives −0.72. The harvesting figure e₃₁,f²/ε is up to 4.0 GPa, with the normal along b, where the film's relative permittivity is 25.2.", "In size, the largest longitudinal d is 12.3 pC/N, along (x, y, z) = (0.58, 0.58, 0.58). The largest voltage coefficient g of a plate with electrodes on its faces, which is d over the free crystal's permittivity, both along its normal, is 51.2 mV m/N, along (x, y, z) = (0.57, 0.57, 0.60). The largest shear coefficient of any cut is 29.5 pC/N in size, with the field along c, and the shear in the plane normal to the field. The crystal isn't polar, so an equal pressure on all sides gives no polarisation.", "The remaining notes are on the crystal's structure and ground state.", "The crystal's relaxation moved far from the starting structure.", "The crystal lies 66 meV per atom above another structure of this formula, a measured one (COD 1528678) in space group C2/c."]}, "run_times": {"this_property": ["r²SCAN DFPT Γ-point phonons, permittivity and Born charges with their ground state (28 atoms, 45 k-points, further k-points of its own for the field's response): 99 s on 16 vCPUs (AMD EPYC).", "r²SCAN single point with Berry-phase polarisation (28 atoms, 60 k-points): 28 s on 4 vCPUs (AMD EPYC).", "r²SCAN single point with Berry-phase polarisation, 6 runs (28 atoms, 60 k-points): 12 to 27 s each on 16 vCPUs, summing to 2.0 min.", "Together these used 61 vCPU-minutes."]}}